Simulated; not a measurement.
{"formula": "Na2Sr3Br8", "space_group": "C2/m", "property": "effective masses", "method": {"name": "r²SCAN+rVV10 without spin–orbit coupling or phonons, as the bare bands' conductivity masses, averaged over each edge's carriers at 300 K", "program": "The DFT code and BoltzTraP2 26.3.1", "known_error": "In our tests against HSE06 with spin–orbit coupling, r²SCAN's mean masses were 8% off for the electrons of 12 semiconductors and 13% off for the holes of nine, which were mostly too light."}, "notes": ["A carrier's mass is the harmonic mean over directions.", "The distance to the next band is the least at one k-point, among the states within 0.1 eV of the edge.", "The remaining notes are on the crystal's structure and ground state.", "The gap of a halide in r²SCAN+rVV10 is typically 25 to 35% too narrow, by our tests."], "values": {"electron_mass_mₑ": 0.37, "electron_masses_by_direction_mₑ": {"at 8° from c": 0.35, "along b": 0.36, "at 8° from the normal to the bc plane": 0.4}, "electron_density_of_states_mass_mₑ": 0.36, "effective_density_of_conduction_states_at_300_K_per_cm3": 5.5e+18, "conduction_bottom_at": "Γ", "distance_to_the_next_conduction_band_eV": 0.51, "hole_mass_mₑ": 2.9, "hole_masses_by_direction_mₑ": {"at 18° from the normal to the bc plane": 1.4, "at 18° from c": 6.6, "along b": 8.1}, "hole_density_of_states_mass_mₑ": 3.8, "effective_density_of_valence_states_at_300_K_per_cm3": 1.8e+20, "valence_top_at": "Γ", "distance_to_the_next_valence_band_eV": 0.03}, "structure": {"cell": {"a": 13.548, "b": 8.78, "c": 7.669, "beta": 94.5}, "sites": [["Na", "4i", 0.2905, 0, 0.9674], ["Sr", "2a", 0, 0, 0], ["Sr", "4h", 0, 0.2531, 0.5], ["Br", "4i", 0.1235, 0, 0.3438], ["Br", "4i", 0.3804, 0, 0.6481], ["Br", "8j", 0.1322, 0.2315, 0.8425]], "relaxed_in": "r²SCAN+rVV10", "starting_structure": "a calculated one from the Alexandria database"}, "ground_state": {"method": "r²SCAN+rVV10", "program": "dft", "energy_above_hull_meV_per_atom": 72, "magnetic_order": "none"}, "run_times": {"this_property": ["r²SCAN+rVV10 single point with band energies, 5 runs (13 atoms, 24 k-points): from 9 s (bands at 40 k-points) to 31 s (bands at 320 k-points) on 16 vCPUs (Intel Xeon), summing to 1.8 min.", "r²SCAN+rVV10 single point with band energies (13 atoms, 24 k-points, bands at 5 k-points): 12 s on 4 vCPUs (Intel Xeon).", "BoltzTraP2, band interpolation and Boltzmann transport (13 atoms, 7 bands, 382 irreducible k-points): 14 s on 4 vCPUs (AMD EPYC).", "Together these used 31 vCPU-minutes."]}}